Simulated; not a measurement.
{"formula": "YN", "space_group": "Fm-3m", "property": "point defect", "of": {"defect": "La on Y's site"}, "method": {"name": "r²SCAN supercell at one k-point, searched from several starting structures in PBEsol, corrected for its size, and set against HSE06's band edges", "program": "VASP 6.6.1, with our DFT code for the band edges and the permittivity, and pydefect 0.10.1 for the correction", "known_error": "This sort of defect wasn't checked systematically, but donors' levels deeper than 0.1 eV were 0.4 eV from measured ones on average, and anion vacancies' 0.6 eV; formation energies were 0.5 eV off for Schottky and Frenkel pairs, nearly all in halides, and a like calculation of neutral oxygen vacancies was 0.8 eV off."}, "notes": ["Where La has a partly filled d or f shell, its levels are less sure, since r²SCAN misplaces such a shell.", "N₂ is taken as no richer than at 1000 K and 1 bar, and all else is at 0 K.", "An electron that might trap itself beside it wasn't sought. Only the nearest neighbours are listed, so longer bonds may be left out."], "caution": "Some of these results are doubtful; see the notes after them.", "structure": {"cell": {"a": 4.896}, "sites": [["Y", "4a", 0, 0, 0], ["N", "4b", 0.5, 0.5, 0.5]], "relaxed_in": "r²SCAN", "starting_structure": "a measured one from the Crystallography Open Database"}, "values": {"host_band_gap_eV": 1.1, "stable_charges": [0], "transition_levels": [], "formation_energy_with_fermi_level_at_valence_band_top_eV": {"0": 0.56}, "formation_energy_with_fermi_level_in_mid_gap_eV": 0.56, "growth_for_these_energies": {"favours_the_defect": "most", "chemical_potentials_from_elements_at_0_K_eV": {"La": -2.03, "Y": -2.89}, "in_equilibrium_with": ["solid LaN from our own calculations"]}}, "ground_state": {"method": "r²SCAN", "program": "our DFT code", "energy_above_hull_meV_per_atom": 0, "magnetic_order": "none"}, "notes_on_the_results": {"notes": ["Charges from +2 to −2 were calculated, in a supercell of 54 atoms whose images lie 10.4 Å apart. There, at one mean-value k-point, away from Γ, VASP relaxed 14 defect structures with PBEsol, and then, with r²SCAN, the best at each charge that the defect held. A relaxation stops, often at its first step in the second functional, once it is predicted to gain under 4 meV more in the first or 8 meV in the second, and that gain is counted. One that runs out of steps may have up to 50 meV left. The size correction (after Kumagai and Oba) uses a static permittivity of 79.", "Aligned by the mean electrostatic potential, HSE06's valence-band top lies 0.49 eV below r²SCAN's, and its conduction-band bottom 0.02 eV above r²SCAN's, whose gap is 0.59 eV with the supercell's settings. Unless it is said below, a deep level stays put while those edges move, so its depth changes by that edge's shift.", "The defect is neutral at every Fermi level, with no level in the gap.", "At a charge of 0, it has 6 N at 2.52 Å, where Y had 6 N at 2.45 Å.", "With the Fermi level at the valence-band top, the formation energy is 3.87 eV at a charge of +2 and 4.13 eV at +1. By these runs those charges are never stable, and in a larger cell the defect may not keep them.", "The remaining notes are on the crystal's structure and ground state.", "At its size, the gap in r²SCAN is typically 20 to 40% too narrow, by our tests, and can be under half the real one."]}, "run_times": {"this_property": ["Our DFT code, r²SCAN single point (2 atoms, 7×7×7 k-mesh): 4 s on 4 vCPUs (AMD EPYC).", "Our DFT code, HSE06 single point (2 atoms, 8×8×8 k-mesh): 4 s on 16 vCPUs (AMD EPYC).", "Our DFT code, r²SCAN single point with band energies (2 atoms, 9×9×9 k-mesh, bands at 4 k-points): 7 s on 4 vCPUs (Intel Xeon).", "Our DFT code, r²SCAN DFPT Γ-point phonons, permittivity and Born charges with their ground state (2 atoms, 9×9×9 k-mesh, 15×15×15 k-mesh for the density and further k-points of its own for the field's response): 22 s on 4 vCPUs (Intel Xeon).", "pydefect, finite-size charge corrections, 14 runs: 1 to 3 s each on 4 vCPUs, summing to 26 s.", "Its runs, timed or not, include those on the perfect crystal, and any on an element, but not those behind its hull of competing phases."]}}